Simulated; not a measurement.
{"molecule": "Ir(CO)(NH3)", "what": "How ammine(carbonyl)iridium ionises, takes up an electron and breaks into ions, in the gas", "formula": "CH3IrNO", "ligands": {"CO": "carbonyl", "NH3": "ammine"}, "about": "Each species is calculated as one molecule in vacuum, in its lowest form found. Molecules are chosen to fill series, and some have never been made.", "series": ["The ions of M(CO)(NH3), in the gas", "The ions of Ir(CO)L (L neutral), in the gas", "Ions by the loss of CO from M(CO)(NH3), in the gas", "Ions by the loss of CO from Ir(CO)L (L neutral), in the gas", "Ions by the loss of NH3 from M(CO)(NH3), in the gas", "Ions by the loss of L from Ir(CO)L (L neutral), in the gas"], "method": {"program": "PySCF 2.15.1, with density fitting. Our own code converges most of its orbitals, by direct minimisation, moves the atoms, and does some of its sums in a faster order.", "structures": "Relaxed in ωB97X-D3(BJ) and def2-TZVP (def2-SVP on C and H past 12 atoms), with core potentials beyond Kr, and with diffuse s and p functions for an anion. Differences of its forces gave the harmonic vibrations. Hirshfeld's charges and spins rest on spherical, spin-restricted Hartree–Fock atoms in their ground configurations, with fractional fillings.", "search": "A neutral's shapes, conformers and spins were searched with the learned potential OrbMol-v2, and then with DFT. Each ion was relaxed in its likely spins, first in def2-SVP, from the neutral's structure, from forms that the potential proposed and, with up to 8 atoms, from stretched and bent ones. It's the lowest form that any start reached, even if its bonds changed. Other isomers weren't searched for, and may lie lower.", "energies": "Differences of single points on those structures, with all electrons and scalar relativity (X2C), in x2c-TZVPPall with diffuse s, p and d functions (on H, x2c-TZVPall with a diffuse s). Each electronic state is the lowest found in ωB97X-D3(BJ), and the other methods start from it. Open shells are unrestricted, and so is a singlet where that was found to lower it. The main method is ωB97M-V, whose VV10 term is added after convergence, and B2GP-PLYP is a double hybrid. Each species has the spin that is lowest in ωB97M-V, unless all three other functionals put another lower. PBE0, and r²SCAN more so, tend to spread a hole or an extra electron too widely, which makes such ions too stable. An anion counts only if it holds its electron, in ωB97M-V and at its own structure, since the energy of one that doesn't depends on the basis.", "CCSD(T)": "On BHandHLYP's determinant of the same state, in x2c-QZVPPall with diffuse s to f functions (on H, x2c-TZVPPall with diffuse s and p). The empty orbitals are cut to the natural ones with fillings over about 10⁻⁴, and MP2 adds the rest. The valence is correlated, with the outer core of groups 1 to 12 and the filled d shell of groups 13 and 14. It isn't extrapolated to a complete basis.", "shared_terms": "Every method's value includes the same spin–orbit shift, from two-component X2C with Boettger's screening, in a split-valence basis, with 30% exact and 70% non-collinear Slater exchange, whose spin part is scaled where a transition metal's spin would otherwise change. In tests that scaling itself lowered a state by up to 0.14 eV (2% of an ionisation energy), and which states had it isn't recorded. The shift can also miss much of a degenerate level's lowering, which matters most in small radicals of heavy metals. Adiabatic values and thresholds are for 0 K, with the same unscaled zero-point energies. Vertical ones have none. An affinity is positive where the anion lies below the neutral.", "neutrals_whose_search_was_refined_in_PBE0-D3(BJ)_in_dft": ["CO", "NH3"]}, "checks_against_measurements": ["On 24 measured vertical ionisation energies of transition metals' compounds (d⁰ and d¹⁰ halides and oxides, metallocenes and two carbonyls), ωB97M-V is off by a mean of 0.22 eV (2.3%), which passes the limit of 5% that was set beforehand, as do its trends. It had no case like this one, so this counts as unchecked.", "On 23 measured adiabatic ionisation energies of transition metals' compounds (small oxides, carbonyls, Cp compounds and three monofluorides), ωB97M-V is off by a mean of 0.22 eV (2.9%), which passes the limit of 5% that was set beforehand, as do its trends. It had no case like this one, so this counts as unchecked.", "On 36 measured adiabatic electron affinities of transition metals' compounds (mostly oxides and carbonyls, with only two halides), ωB97M-V is off by a mean of 0.20 eV (9.8%), which passes the limit of 12% that was set beforehand, as do its trends. It had no case like this one, so this counts as unchecked.", "On 14 measured vertical detachment energies (two thirds of them of metal halides' closed-shell anions), ωB97M-V is off by a mean of 0.13 eV (2.7%), but that is too few to judge. It gave no value for 1 more. Its mean signed error is -2.0%, and its largest is 0.22 eV. Its differences between related molecules are 17% off, and 5 of the 5 that are clearly not zero have the right sign. The other methods' mean errors are PBE0-D3(BJ) 11.1% on 14, r²SCAN-D4 15.0% on 14, B2GP-PLYP-D3(BJ) 5.4% on 14, CCSD(T) 1.2% on 14.", "On 16 measured thresholds of dissociative ionisation (of halomethanes, three hydrides and three carbonyls), ωB97M-V is off by a mean of 0.25 eV (2.1%), which passes the limit of 3% that was set beforehand, as do its trends. It had no case like this one, so this counts as unchecked.", "Vertical affinities and the other thresholds have no check of their own."], "check_of_the_search": "120 of these molecules, of up to 25 atoms, were drawn at random and calculated again from other starts, with twice the search. Of 63 main-group ones, 59 kept their ionisation energies and adiabatic affinity within 0.05 eV (about 0.5% of an ionisation energy), and in 1 a value changed by over 0.2 eV or only one search found the ion. Of 57 with a transition metal, 54 kept their ionisation energies and adiabatic affinity within 0.05 eV (about 0.5% of an ionisation energy), and in none a value changed by over 0.2 eV or only one search found the ion.", "check_in_a_second_code": "Of 99 adiabatic ionisation energies and affinities, 88 agree within 0.02 eV (about 0.2% of an ionisation energy, or 1% of an affinity), and 9 differ by over 0.1 eV. In 8 of those Psi4's total energies are the higher, as they would be if it stopped in a higher state. The median difference is 0.3 meV. ", "doubts": ["Some of these results are doubtful; see the notes after them."], "ionisation": {"vertical_ionisation_energy": {"eV": {"ωB97M-V": 7.45, "PBE0-D3(BJ)": 7.49, "r²SCAN-D4": 7.59, "B2GP-PLYP-D3(BJ)": 7.72, "CCSD(T)": 7.67}, "agreement": "They agree on its sign, and span 0.27 eV (4% of ωB97M-V's).", "of_which_eV": {"spin–orbit": -0.04}}, "adiabatic_ionisation_energy": {"eV": {"ωB97M-V": 7.36, "PBE0-D3(BJ)": 7.46, "r²SCAN-D4": 7.6, "B2GP-PLYP-D3(BJ)": 7.69, "CCSD(T)": 7.62}, "agreement": "They agree on its sign, and span 0.33 eV (4% of ωB97M-V's).", "of_which_eV": {"zero-point": 0.03, "spin–orbit": -0.04}}, "the_ion's_relaxation_from_the_neutral's_structure_in_ωB97M-V_eV": -0.13, "the_orbital_that_is_emptied_in_ωB97M-V": {"percent_on": {"Ir 6s": 50, "Ir 5d": 46}, "rms_radius_Å": 1.5, "without_that_electron_it_is_a": "triplet"}}, "attachment": {"vertical_electron_affinity": {"eV": {"ωB97M-V": 0.11, "PBE0-D3(BJ)": 0.38, "r²SCAN-D4": 0.45, "B2GP-PLYP-D3(BJ)": 0.69, "CCSD(T)": 0.6}, "agreement": "They agree on its sign, and span 0.58 eV (527% of ωB97M-V's).", "of_which_eV": {"spin–orbit": -0.36}}, "anion's_vertical_detachment_energy": {"eV": {"ωB97M-V": 0.31, "PBE0-D3(BJ)": 0.56, "r²SCAN-D4": 0.62, "B2GP-PLYP-D3(BJ)": 0.87, "CCSD(T)": 0.78}, "agreement": "They agree on its sign, and span 0.56 eV (181% of ωB97M-V's).", "of_which_eV": {"spin–orbit": -0.36}}, "the_extra_electron's_orbital_in_the_relaxed_anion_in_ωB97M-V": {"percent_on": {"Ir 5d": 98}, "rms_radius_Å": 1.2, "without_that_electron_it_is_a": "doublet"}}, "breaking": {"a_threshold_is": "The least energy that an electron has to bring, for two parts at rest in their lowest forms. An ion can appear later than that, since no barrier or rate of breaking is calculated, and attachment happens only at the molecule's resonances, which aren't calculated either. A negative threshold means that the step gives out energy. To break a bond into neutrals or an ion pair, an electron usually has to excite the molecule first, which can take several eV more than the energy given. Only the breaks that are listed were calculated, and another, such as one within a ligand or the loss of H2 or HX, may need less.", "breaks": [{"parts": [{"species": "Ir(NH3)", "name": "ammineiridium", "spins": {"Ir(NH3)": "doublet", "Ir(NH3)⁺": "triplet", "Ir(NH3)⁻": "triplet"}, "in_ωB97M-V_eV": {"adiabatic ionisation energy": 6.73}, "notes": ["Ir(NH3)⁻ has 1 stretched or broken Ir–N bond (3.55 Å). Without the long bond, its pieces are Ir (Hirshfeld charge -0.87) and NH3 (Hirshfeld charge -0.13).", "In the search's def2-SVP, the lowest form with the neutral's bonds is a triplet 0.7 eV higher, which may not be a minimum."]}, {"species": "CO", "name": "carbon monoxide", "spins": {"CO": "singlet", "CO⁺": "doublet"}, "in_ωB97M-V_eV": {"adiabatic ionisation energy": 14.21}, "notes": ["No form of CO⁻ was found that holds its electron and lies less than 1 eV above CO, in ωB97X-D3(BJ) and without zero-point energy."]}], "thresholds": [{"bond dissociation energy at 0 K": "Ir(CO)(NH3) → Ir(NH3) + CO", "eV": {"ωB97M-V": 3.25, "PBE0-D3(BJ)": 3.67, "r²SCAN-D4": 3.91, "B2GP-PLYP-D3(BJ)": 3.77, "CCSD(T)": 3.43}, "agreement": "They agree on its sign, and span 0.66 eV (20% of ωB97M-V's).", "of_which_eV": {"zero-point": -0.08, "spin–orbit": -0.04}}, {"dissociative ionisation": "e⁻ + Ir(CO)(NH3) → Ir(NH3)⁺ + CO + 2 e⁻", "eV": {"ωB97M-V": 9.98, "PBE0-D3(BJ)": 10.46, "r²SCAN-D4": 10.84, "B2GP-PLYP-D3(BJ)": 10.61, "CCSD(T)": 10.39}, "agreement": "They agree on its sign, and span 0.86 eV (9% of ωB97M-V's).", "of_which_eV": {"zero-point": -0.06, "spin–orbit": -0.06}}, {"dissociative ionisation": "e⁻ + Ir(CO)(NH3) → Ir(NH3) + CO⁺ + 2 e⁻", "eV": {"ωB97M-V": 17.47, "PBE0-D3(BJ)": 17.65, "r²SCAN-D4": 17.74, "B2GP-PLYP-D3(BJ)": 17.79, "CCSD(T)": 17.43}, "agreement": "They agree on its sign, and span 0.36 eV (2% of ωB97M-V's).", "of_which_eV": {"zero-point": -0.08, "spin–orbit": -0.04}}, {"of_which_eV": {"zero-point": -0.18, "spin–orbit": -0.07}}, {"eV": {"ωB97M-V": 16.77, "PBE0-D3(BJ)": 16.86, "r²SCAN-D4": 16.85, "B2GP-PLYP-D3(BJ)": 16.97, "CCSD(T)": 16.54}, "agreement": "They agree on its sign, and span 0.43 eV (3% of ωB97M-V's).", "of_which_eV": {"zero-point": -0.17, "spin–orbit": -0.07}}]}, {"parts": [{"species": "Ir(CO)", "name": "carbonyliridium", "spins": {"Ir(CO)": "doublet", "Ir(CO)⁺": "triplet", "Ir(CO)⁻": "singlet"}, "in_ωB97M-V_eV": {"adiabatic ionisation energy": 8.41}}, {"species": "NH3", "name": "ammonia", "spins": {"NH3": "singlet", "NH3⁺": "doublet"}, "in_ωB97M-V_eV": {"adiabatic ionisation energy": 10.12}, "notes": ["No form of NH3⁻ was found that holds its electron and lies less than 1 eV above NH3, in ωB97X-D3(BJ) and without zero-point energy."]}], "thresholds": [{"bond dissociation energy at 0 K": "Ir(CO)(NH3) → Ir(CO) + NH3", "eV": {"ωB97M-V": 1.76, "PBE0-D3(BJ)": 1.8, "r²SCAN-D4": 1.8, "B2GP-PLYP-D3(BJ)": 1.83, "CCSD(T)": 1.78}, "agreement": "They agree on its sign, and span 0.07 eV (4% of ωB97M-V's).", "of_which_eV": {"zero-point": -0.11, "spin–orbit": 0.0}}, {"dissociative ionisation": "e⁻ + Ir(CO)(NH3) → Ir(CO)⁺ + NH3 + 2 e⁻", "eV": {"ωB97M-V": 10.17, "PBE0-D3(BJ)": 10.36, "r²SCAN-D4": 10.53, "B2GP-PLYP-D3(BJ)": 10.59, "CCSD(T)": 10.46}, "agreement": "They agree on its sign, and span 0.42 eV (4% of ωB97M-V's).", "of_which_eV": {"zero-point": -0.11, "spin–orbit": -0.03}}, {"dissociative ionisation": "e⁻ + Ir(CO)(NH3) → Ir(CO) + NH3⁺ + 2 e⁻", "eV": {"ωB97M-V": 11.88, "PBE0-D3(BJ)": 11.81, "r²SCAN-D4": 11.73, "B2GP-PLYP-D3(BJ)": 11.88, "CCSD(T)": 11.92}, "agreement": "They agree on its sign, and span 0.19 eV (2% of ωB97M-V's).", "of_which_eV": {"zero-point": -0.16, "spin–orbit": 0.0}}, {"eV": {"ωB97M-V": 0.87, "r²SCAN-D4": 0.53, "B2GP-PLYP-D3(BJ)": 0.35, "CCSD(T)": 0.34}, "of_which_eV": {"zero-point": -0.12, "spin–orbit": 0.36}}, {"eV": {"ωB97M-V": 10.99, "PBE0-D3(BJ)": 10.63, "r²SCAN-D4": 10.46, "B2GP-PLYP-D3(BJ)": 10.4, "CCSD(T)": 10.48}, "agreement": "They agree on its sign, and span 0.59 eV (5% of ωB97M-V's).", "of_which_eV": {"zero-point": -0.16, "spin–orbit": 0.36}}]}], "notes": ["In ωB97M-V the lowest dissociative ionisation here is e⁻ + Ir(CO)(NH3) → Ir(NH3)⁺ + CO + 2 e⁻, at 9.98 eV. Another is lower in PBE0-D3(BJ), r²SCAN-D4 and B2GP-PLYP-D3(BJ).", "In ωB97M-V the lowest dissociative attachment here is e⁻ + Ir(CO)(NH3) → Ir(CO)⁻ + NH3, at 0.87 eV. It's the lowest in the other methods too."]}, "structures": [{"species": "Ir(CO)(NH3)", "spin": "doublet", "⟨S²⟩_in_ωB97M-V": 0.76, "starts_relaxed": {"by the learned potential": 24, "by DFT": 5}, "in_ωB97X-D3(BJ)": {"parts": [{"part": "Ir", "count": 1, "Hirshfeld_charge_e": -0.16, "Hirshfeld_spin": 1.03}, {"part": "CO", "count": 1, "distances_Å": {"Ir–C": 1.818}, "Hirshfeld_charge_e": -0.13, "Hirshfeld_spin": -0.04}, {"part": "NH3", "count": 1, "distances_Å": {"Ir–N": 2.155}, "Hirshfeld_charge_e": 0.29, "Hirshfeld_spin": 0.0}], "angles_degrees": {"C–Ir–N": [180]}, "zero_point_energy_eV": 1.275, "harmonic_wavenumbers_cm⁻¹": "27 64 419 484 490 554 574 625 1230 1653 1659 2102 3490 3589 3608", "atoms_Å": "Ir 0.000 0.000 0.000; C 0.298 -0.850 -1.579; O 0.489 -1.387 -2.578; N -0.336 1.015 1.871; H 0.103 1.931 1.872; H 0.048 0.483 2.647; H -1.329 1.143 2.041"}}, {"species": "Ir(CO)(NH3)⁺", "spin": "triplet", "⟨S²⟩_in_ωB97M-V": 2.0, "spins_relaxed": ["singlet", "triplet"], "electronic_energies_of_other_low_spins_over_this_one_eV": {"singlet": {"ωB97M-V": 0.22, "r²SCAN-D4": 0.23, "B2GP-PLYP-D3(BJ)": 0.25, "note": "This is a mixture of spins (⟨S²⟩ is 0.98 in ωB97M-V), so the pure singlet's gap may differ much. It's probably about twice as large."}}, "starts_relaxed": {"by the learned potential": 36, "by DFT": 9}, "in_ωB97X-D3(BJ)": {"parts": [{"part": "Ir", "count": 1, "Hirshfeld_charge_e": 0.45, "Hirshfeld_spin": 1.96}, {"part": "CO", "count": 1, "distances_Å": {"Ir–C": 1.91}, "Hirshfeld_charge_e": 0.15, "Hirshfeld_spin": 0.02}, {"part": "NH3", "count": 1, "distances_Å": {"Ir–N": 2.144}, "Hirshfeld_charge_e": 0.4, "Hirshfeld_spin": 0.02}], "angles_degrees": {"C–Ir–N": [180]}, "zero_point_energy_eV": 1.305, "harmonic_wavenumbers_cm⁻¹": "90 115 444 451 471 476 722 748 1379 1661 1667 2254 3465 3550 3552", "atoms_Å": "Ir 0.000 0.000 0.000; C 0.318 -0.943 -1.631; O 0.508 -1.499 -2.592; N -0.343 1.059 1.833; H 0.080 1.987 1.834; H 0.036 0.572 2.644; H -1.335 1.200 2.025"}}, {"species": "Ir(CO)(NH3)⁻", "spin": "singlet", "spins_relaxed": ["singlet", "triplet"], "starts_relaxed": {"by the learned potential": 22, "by DFT": 6}, "in_ωB97X-D3(BJ)": {"parts": [{"part": "Ir", "count": 1, "Hirshfeld_charge_e": -0.66}, {"part": "CO", "count": 1, "distances_Å": {"Ir–C": 1.768}, "Hirshfeld_charge_e": -0.44}, {"part": "NH3", "count": 1, "distances_Å": {"Ir–N": 2.147}, "Hirshfeld_charge_e": 0.1}], "angles_degrees": {"C–Ir–N": [180]}, "zero_point_energy_eV": 1.242, "harmonic_wavenumbers_cm⁻¹": "88 90 402 405 407 627 637 638 986 1609 1610 1901 3452 3591 3592", "atoms_Å": "Ir 0.000 0.000 0.000; C 0.300 -0.998 -1.428; O 0.503 -1.666 -2.384; N -0.360 1.214 1.734; H 0.016 2.138 1.543; H 0.114 0.778 2.518; H -1.364 1.249 1.883"}}], "notes_on_the_results": {"doubts": ["ωB97M-V is 0.53 eV from CCSD(T) for e⁻ + Ir(CO)(NH3) → Ir(CO)⁻ + NH3 (and over 0.35 eV for the anion's vertical detachment energy, the vertical electron affinity, the adiabatic electron affinity and 2 more thresholds), so the main value is unsure.", "The spin–orbit shift, which is only rough for a transition metal's ions, is 0.36 eV for the anion's vertical detachment energy (and over 0.3 eV for the adiabatic electron affinity, the vertical electron affinity and 2 thresholds).", "In the reference determinant of B2GP-PLYP-D3(BJ), Ir(NH3) is a mixture of spins (⟨S²⟩ is 0.95, against 0.75 for a pure doublet), which makes B2GP-PLYP-D3(BJ) less sure."]}, "run_times": ["search over shapes, conformers and spins, with the learned potential OrbMol-v2, 3 runs (3 to 7 atoms): 11 to 23 s each on 4 vCPUs (AMD EPYC, Intel Xeon).", "ωB97X-D3(BJ) relaxations of a neutral species, with its vibrations, and its single points in four functionals and with spin–orbit coupling, and its ions at that structure, its Hartree–Fock orbitals and its dipole in small fields, in PySCF, 5 runs (2 to 7 atoms): 21 to 1,217 s each on 4 vCPUs (AMD EPYC, Intel Xeon).", "CCSD(T) in a quadruple-zeta basis, in PySCF, 6 runs (7 atoms): 188 to 688 s each on 16 vCPUs (AMD EPYC).", "search over the ions' shapes, conformers and spins, with the learned potential OrbMol-v2, 4 runs (3 to 7 atoms): 15 to 25 s each on 4 vCPUs (AMD EPYC).", "ωB97X-D3(BJ) relaxations of a cation, with its vibrations, and its single points in four functionals and with spin–orbit coupling, in PySCF, 5 runs (2 to 7 atoms): 26 to 910 s each on 4 vCPUs (AMD EPYC).", "ωB97X-D3(BJ) relaxations of an anion, with its vibrations, and its single points in four functionals and with spin–orbit coupling, in PySCF, 3 runs (3 to 7 atoms): 484 to 786 s each on 4 vCPUs (AMD EPYC, Intel Xeon).", "CCSD(T) in a quadruple-zeta basis, in PySCF, 9 runs (3 to 5 atoms): 80 to 317 s each on 8 vCPUs (AMD EPYC, Intel Xeon).", "CCSD(T) in a quadruple-zeta basis, in PySCF, 4 runs (2 to 4 atoms): 7 to 11 s each on 4 vCPUs (AMD EPYC).", "ωB97X-D3(BJ) relaxations of an anion, in PySCF, 2 runs (2 to 4 atoms): 14 to 21 s each on 4 vCPUs (AMD EPYC)."]}